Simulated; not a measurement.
{"formula": "LiSr2(CN2)Br3", "space_group": "Fd-3m", "property": "point defect", "of": {"defect": "Br on N's site"}, "method": {"name": "r²SCAN supercell at one k-point, searched from several starting structures in PBEsol, corrected for its size, and set against HSE06's band edges", "program": "VASP 6.6.1, with our DFT code for the band edges and the permittivity, and pydefect 0.10.1 for the correction"}, "notes": ["The remaining notes are on the crystal's structure and ground state.", "The gap in r²SCAN is typically 20 to 30% too narrow, by our tests."], "caution": "Some of these results are doubtful; see the notes after them.", "structure": {"origin_choice": 2, "cell": {"a": 14.632}, "sites": [["Li", "16c", 0, 0, 0], ["Sr", "32e", 0.2783, 0.2783, 0.2783], ["C", "16d", 0.5, 0.5, 0.5], ["N", "32e", 0.4517, 0.4517, 0.4517], ["Br", "48f", 0.3211, 0.125, 0.125]], "relaxed_in": "r²SCAN", "starting_structure": "a calculated one from the Materials Project"}, "values": {"stable_charges": null, "transition_levels": null, "formation_energy_with_fermi_level_at_valence_band_top_eV": null, "formation_energy_with_fermi_level_in_mid_gap_eV": null}, "ground_state": {"method": "r²SCAN", "program": "our DFT code", "energy_above_hull_meV_per_atom": 0, "magnetic_order": "none"}, "notes_on_the_results": {"notes": ["Charges from +2 to −4 were calculated, in a supercell of 72 atoms whose images lie 10.3 Å apart. There, at one mean-value k-point, away from Γ, VASP relaxed 31 defect structures with PBEsol, and then, with r²SCAN, the best at each charge that the defect held. A relaxation stops, often at its first step in the second functional, once it is predicted to gain under 4 meV more in the first or 8 meV in the second, and that gain is counted. One that runs out of steps may have up to 50 meV left. The size correction (after Kumagai and Oba) uses a static permittivity of 12.5.", "The band edges are HSE06's, by our DFT code, 5.2 eV apart. Aligned by the mean electrostatic potential, HSE06's valence-band top lies 0.56 eV below r²SCAN's, and its conduction-band bottom 0.04 eV below r²SCAN's, whose gap is 4.70 eV with the supercell's settings. Unless it is said below, a deep level stays put while those edges move, so its depth changes by that edge's shift.", "The defect's levels aren't settled, since at a charge of −1, −2 and −4 the whole cell rearranged. Started from the same rearrangement, the perfect supercell gains nothing that matters in PBEsol, so the rearrangement is the defect's own, and reaches too far for this cell.", "The study goes on without counting those runs of the defect, so none of the numbers below is settled. As the Fermi level rises through the gap, the defect's charge goes from +2 to 0, then −2. (+2/0) lies 0.93 eV above the valence-band top and 4.29 eV below the conduction-band bottom. It takes more than one electron at once, but there the charge +1 lies 0.04 eV higher, so near that a negative U isn't shown. (0/−2) lies 5.13 eV above the valence-band top and 0.10 eV below the conduction-band bottom. It takes more than one electron at once (negative U), and there the charge −1 lies 0.37 eV higher.", "At a charge of +2, it has 1 N at 2.19 Å, 1 Br at 2.51 Å and 1 C at 2.59 Å, where N had 1 C at 1.22 Å (of which 1 C is now 3.38 Å away), and lies 3.0 Å off the site, and one Br atom has moved 1.3 Å away from the defect's site. At a charge of 0, it has 3 Sr at 2.93 to 3.15 Å, 2 C at 3.08 to 3.39 Å, 2 N at 3.09 to 3.23 Å, 2 Br at 3.17 to 3.49 Å and 2 Li at 3.46 to 3.52 Å, where N had 1 C at 1.22 Å, 2 N at 2.45 to 3.17 Å and 2 Sr at 2.57 Å, and lies 2.3 Å off the site, and one Br atom has moved 1.8 Å away from the defect's site. At a charge of −2, it has 2 C at 2.73 to 3.61 Å, 4 Sr at 2.89 to 3.67 Å and 1 N at 3.17 Å, where N had 1 C at 1.22 Å, 1 N at 2.45 Å and 3 Sr at 2.57 Å, and lies 1.2 Å off the site, and one Sr atom has moved 1.4 Å away from the defect's site.", "Formation energy, not settled: 3.24 eV with the Fermi level in mid-gap (1.37 eV at the valence-band top and 3.05 eV at the conduction-band bottom), under the conditions of growth that favour the defect most, with chemical potentials, counted from the elements at 0 K, of −2.51 eV for Br and −1.03 eV for N, in equilibrium with elemental C, solid SrBr₂ from the Materials Project and solid LiSrBr₃ from our own calculations. Under the conditions that favour it least, it costs 0.77 eV more.", "At a charge of +2 the defect can capture an electron from the conduction-band bottom, which frees 4.25 eV. Its luminescence isn't settled, since its levels aren't, so these numbers are only for information. The atoms then move, by 8.6 amu^½ Å in mass-weighted distance, and give 1.96 eV to phonons, so the emission peaks at 2.29 eV. Of that relaxation, 0.34 eV is the correction for the cell's size, mostly for the ions' polarisation beyond it. The motion and its forces are only those within the cell. By the forces that set off that motion, the phonons' mean energy is 53 meV, and so the Huang–Rhys factor is 37. That makes the band 0.76 eV wide at half its height in the cold, and 0.86 eV at 300 K. The two states' parabolas cross 0.67 eV up, which is the classical barrier to capture without light. Any error in HSE06's gap passes into these energies. This capture is at the level (+2/+1), 0.97 eV above the valence-band top and 4.25 eV below the conduction-band bottom. That isn't among the levels above, since the state at a charge of +1 misses being stable by 0.04 eV where it comes nearest. In that state, with one unpaired electron and 83% of the atoms' spin on two Br and one N, it has 3 N at 2.76 to 3.58 Å, 5 Br at 2.83 to 3.77 Å, 2 C at 2.97 to 3.26 Å and 2 Sr at 3.04 Å, where N had 1 C at 1.22 Å, 1 N at 2.45 Å and 2 Sr at 2.57 Å, and lies 2.7 Å off the site, and one Br atom has moved 1.7 Å away from the defect's site.", "At a charge of −1, −2 and −4 at least one starting structure didn't settle, or rearranged the whole cell, and is left out. That near the conduction-band bottom, and at so high a charge, (0/−2) may not lie in the gap at all, given the error of the correction for the cell's size.", "These further numbers aren't settled. States at a charge of −1, −2 and −4 aren't counted, since the whole cell rearranged. If they are counted, then by r²SCAN's own states, at +2, +1, 0, −1, −2, −3 and −4, (0/−2) lies 0.62 eV below the conduction-band bottom, the uncounted state at a charge of −1 misses being stable by 0.13 eV and the uncounted state at a charge of −4 misses being stable by 0.75 eV.", "At a charge of +2 and 0 it has moved so far that it is really an interstitial beside a vacancy. Only the nearest neighbours are listed, so longer bonds may be left out."], "on_the_method": {"known_error": "This sort of defect wasn't checked systematically, but donors' levels deeper than 0.1 eV were 0.4 eV from measured ones on average, and anion vacancies' 0.6 eV; formation energies were 0.5 eV off for Schottky and Frenkel pairs, nearly all in halides, and a like calculation of neutral oxygen vacancies was 0.8 eV off."}}, "run_times": {"this_property": ["Our DFT code, r²SCAN single point (36 atoms, 16 k-points): 15 s on 4 vCPUs (Intel Xeon).", "Our DFT code, HSE06 single point (36 atoms, 2×2×2 k-mesh): 86 s on 16 vCPUs (Intel Xeon).", "Our DFT code, r²SCAN single point with band energies (36 atoms, 3×3×3 k-mesh, bands at 4 k-points): 48 s on 4 vCPUs (Intel Xeon).", "Our DFT code, r²SCAN DFPT Γ-point phonons, permittivity and Born charges with their ground state (36 atoms, 16 k-points, further k-points of its own for the field's response): 2.1 min on 16 vCPUs (Intel Xeon).", "pydefect, finite-size charge corrections, 35 runs: 2 to 4 s each on 4 vCPUs, summing to 83 s.", "Its runs, timed or not, include those on the perfect crystal, and any on an element, but not those behind its hull of competing phases."]}}